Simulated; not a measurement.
{"formula": "C12H14CaN2O8", "space_group": "C2/m", "property": "one free layer's structure and bands, and the energy to peel it off the crystal", "method": {"name": "r²SCAN+rVV10, with HSE06 for the gap that is marked so", "program": "dft", "known_error": "In our tests its exfoliation energies lay within the wide scatter of measurements for three crystals and 35% under the one measurement for a fourth, the gaps of 11 monolayers were on average a fifth narrower than tunnelling spectra give on a substrate (which itself narrows them), and the ionisation energies of three dichalcogenides were within 0.15 eV of the usual values on a substrate, so that with the narrow gaps their affinities came out 0.4 to 0.6 eV too large, while wide-gap BN's ionisation energy was 1.5 eV too small. Those tests were all without HSE06."}, "notes": ["The layers touch through hydrogen atoms and may be held by hydrogen bonds, which hold none of the crystals in our tests.", "Here k is in the reciprocal vectors of the layer's cell.", "The layer's values leave out spin–orbit coupling.", "The shortest contact between the crystal's layers is O–H.", "The layer was relaxed with about 14 Å of vacuum between its images, keeping its symmetry, and wasn't tested for distortions or unstable vibrations. Its cell is converged to about 0.3% by its stress, with any steps made between relaxations in fixed cells.", "The space group and the ground state are the bulk crystal's, as are the sizes of the errors in the later notes, though their warnings about the method hold for the layer too.", "The remaining notes are on the crystal's structure and ground state.", "The gap in r²SCAN+rVV10 is typically 20 to 30% too narrow, by our tests."], "caution": "Some of these results are doubtful; see the notes after them.", "structure": {"free_layer": {"layer_group_in_its_standard_setting": "c2/m11", "cell": {"a": 6.49, "b": 12.998, "gamma": 104.46}, "columns": ["element", "x", "y", "height_Å"], "atoms": [["Ca", 0.2054, 0.4108, 0.0], ["Ca", 0.7946, 0.5893, 0.0], ["C", 0.8935, 0.0, -5.327], ["C", 0.7708, 0.9042, -4.835], ["C", 0.8666, 0.0958, -4.835], ["C", 0.6216, 0.9039, -3.83], ["C", 0.7176, 0.0961, -3.83], ["C", 0.5985, 0.0, -3.32], ["C", 0.3647, 0.6151, -3.202], ["C", 0.7496, 0.3849, -3.202], ["C", 0.4928, 0.8056, -3.181], ["C", 0.6873, 0.1944, -3.181], ["C", 0.5315, 0.5934, -2.223], ["C", 0.9381, 0.4066, -2.223], ["C", 0.0619, 0.5934, 2.223], ["C", 0.4684, 0.4066, 2.223], ["C", 0.3127, 0.8056, 3.181], ["C", 0.5072, 0.1944, 3.181], ["C", 0.2504, 0.6151, 3.202], ["C", 0.6353, 0.3849, 3.202], ["C", 0.4015, 0.0, 3.32], ["C", 0.2824, 0.9039, 3.83], ["C", 0.3784, 0.0961, 3.83], ["C", 0.1334, 0.9042, 4.835], ["C", 0.2292, 0.0958, 4.835], ["C", 0.1065, 0.0, 5.327], ["O", 0.0709, 0.3524, -2.312], ["O", 0.7185, 0.6476, -2.312], ["O", 0.4317, 0.8092, -2.017], ["O", 0.6226, 0.1908, -2.017], ["O", 0.4667, 0.5212, -1.364], ["O", 0.9456, 0.4788, -1.364], ["O", 0.1047, 0.7297, -0.281], ["O", 0.375, 0.2703, -0.281], ["O", 0.625, 0.7297, 0.281], ["O", 0.8953, 0.2703, 0.281], ["O", 0.0544, 0.5212, 1.364], ["O", 0.5333, 0.4788, 1.364], ["O", 0.3774, 0.8092, 2.017], ["O", 0.5683, 0.1908, 2.017], ["O", 0.2815, 0.3524, 2.312], ["O", 0.9291, 0.6476, 2.312], ["N", 0.4418, 0.7151, -3.9], ["N", 0.7267, 0.2849, -3.9], ["N", 0.2733, 0.7151, 3.9], ["N", 0.5582, 0.2849, 3.9], ["H", 0.0145, 0.0, -6.073], ["H", 0.8, 0.8304, -5.192], ["H", 0.9696, 0.1696, -5.192], ["H", 0.5172, 0.7144, -4.777], ["H", 0.8028, 0.2856, -4.777], ["H", 0.3247, 0.5505, -3.927], ["H", 0.7742, 0.4495, -3.927], ["H", 0.22, 0.615, -2.647], ["H", 0.605, 0.385, -2.647], ["H", 0.489, 0.0, -2.505], ["H", 0.2064, 0.7519, -1.002], ["H", 0.4545, 0.2481, -1.002], ["H", 0.5895, 0.7644, -0.51], ["H", 0.8251, 0.2356, -0.51], ["H", 0.1749, 0.7644, 0.51], ["H", 0.4105, 0.2356, 0.51], ["H", 0.5455, 0.7519, 1.002], ["H", 0.7936, 0.2481, 1.002], ["H", 0.511, 0.0, 2.505], ["H", 0.395, 0.615, 2.647], ["H", 0.78, 0.385, 2.647], ["H", 0.2258, 0.5505, 3.927], ["H", 0.6753, 0.4495, 3.927], ["H", 0.1972, 0.7144, 4.777], ["H", 0.4828, 0.2856, 4.777], ["H", 0.0304, 0.8304, 5.192], ["H", 0.2, 0.1696, 5.192], ["H", 0.9855, 0.0, 6.073]], "relaxed_in": "r²SCAN+rVV10"}, "bulk_crystal": {"cell": {"a": 6.513, "b": 25.688, "c": 8.645, "beta": 105.22}, "sites": [["Ca", "4g", 0, 0.2043, 0], ["C", "4i", 0.1556, 0, 0.2659], ["C", "4i", 0.289, 0, 0.5977], ["C", "8j", 0.172, 0.312, 0.3678], ["C", "8j", 0.1885, 0.047, 0.3481], ["C", "8j", 0.187, 0.2017, 0.7421], ["C", "8j", 0.1926, 0.4051, 0.3851], ["C", "8j", 0.244, 0.4529, 0.4844], ["O", "8j", 0.0193, 0.1763, 0.7334], ["O", "8j", 0.1085, 0.4081, 0.238], ["O", "8j", 0.2533, 0.1332, 0.0335], ["O", "8j", 0.2522, 0.2619, 0.1586], ["N", "8j", 0.231, 0.3589, 0.4588], ["H", "4i", 0.107, 0, 0.1361], ["H", "4i", 0.3443, 0, 0.727], ["H", "8j", 0.0084, 0.3142, 0.2932], ["H", "8j", 0.1223, 0.3792, 0.885], ["H", "8j", 0.1634, 0.0829, 0.2798], ["H", "8j", 0.1769, 0.2799, 0.4512], ["H", "8j", 0.1664, 0.1449, 0.4299], ["H", "8j", 0.231, 0.3821, 0.0655]], "relaxed_in": "r²SCAN+rVV10", "starting_structure": "a measured one from the Crystallography Open Database"}}, "values": {"exfoliation_energy_meV_per_Å2": 38.6, "exfoliation_energy_meV_per_atom": 44, "layer_band_gap_eV": 3.14, "layer_gap_is_direct": null, "layer_least_direct_gap_eV": 3.15, "layer_least_direct_gap_at": "k = (0, 0.5)", "layer_band_gap_hse06_eV": 4.2, "layer_ionisation_energy_eV": 4.8, "layer_electron_affinity_eV": 1.66, "layer_magnetic_order": "none", "layer_thickness_between_outermost_nuclei_Å": 12.15, "layer_strain_when_freed_percent": {"least": -2.0, "greatest": -0.4}, "layer_spacing_in_the_crystal_Å": 8.34, "shortest_contact_between_layers_Å": 1.79}, "ground_state": {"method": "r²SCAN+rVV10", "program": "dft", "energy_above_hull_meV_per_atom": 130, "magnetic_order": "none"}, "notes_on_the_results": {"notes": ["The layer changes its shape when it's freed, with atoms moving by up to 3.0 Å.", "The layer's gap comes out indirect, with its valence top at k = (0, 0.5) and its conduction bottom at Γ, but by under 0.1 eV, too little for the method to settle.", "In HSE06, by the DFT code, at the same positions and without spin–orbit coupling, the layer's gap is 4.20 eV, direct or nearly so. The crystal's gap in HSE06 is 3.98 eV."]}, "run_times": {"this_property": ["r²SCAN+rVV10 single point, 5 runs (74 atoms): from 17 s (32 k-points) to 29 s (8 k-points, cell with vacuum) on 16 vCPUs (AMD EPYC), summing to 1.8 min.", "r²SCAN+rVV10 relaxation in a fixed cell, 4 runs (74 atoms, 8 k-points, cell with vacuum): from 1.7 min (15 steps) to 2.5 min (21 steps) on 16 vCPUs (AMD EPYC), summing to 8.9 min.", "r²SCAN+rVV10 single point with band energies, 2 runs (74 atoms, 8 k-points, cell with vacuum): 55 s (bands at 20 k-points) and 57 s (bands at 31 k-points) on 16 vCPUs (AMD EPYC).", "HSE06 single point with band energies, 2 runs (74 atoms, bands at 2 k-points): 44 s (10 k-points) and 63 s (5 k-points, cell with vacuum) on 32 vCPUs (AMD EPYC).", "Together these used 4.3 vCPU-hours."]}}